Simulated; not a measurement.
{"material": "amorphous SiO₂/largely crystalline HfO₂ with an oxide layer of 75% Lu and 25% Sc", "family": "dipole layers between amorphous silica and largely crystalline hafnia", "design": {"dopant": "Sc", "codopant": "Lu", "share": 75}, "added_cations_1e14_per_cm2": {"Lu": 5.44, "Sc": 1.81}, "method": "Learned potentials made this structure. NEP89 quenched the two films, and PET-MAD relaxed them, and then, with every mass set to 25 u, melted the middle of the stack at 5000 K, held it at 3200 K for 4.5 ps, cooled it to 1400 K in 9 ps and then to 100 K, and relaxed it. r²SCAN at 500 eV (PAW, Γ point, dipole correction) then relaxed it for up to 12 steps, towards 0.12 eV/Å. Atoms tagged 0 stayed where the potentials put them, and those tagged 2 moved as one body. The undoped stacks' and crystalline oxides' values were calculated beforehand in the DFT code, with the same PAW files. A threshold shift is the vacuum step of a blank, which is the same stack with a layer of HfO₂, less this stack's.", "check_against_measurements": "This method missed its check: for six elements, differences between mean shifts were 0.32 V off, where 0.25 was allowed and predicting no change gives 0.44. That supports a large change's direction, and not its size. The other quantities are unchecked. No measured shift was compared for Lu. Measured with Sc alone, in other stacks: −0.05 V for a whole film of its oxide, with fixed charge taken out (Adachi et al., ECS Transactions 11(4), 157, 2007).", "limits": "There is no silicon channel, gate metal or fixed charge, and the layer was put at the interface by hand. The potentials have no explicit long-range electrostatics. PET-MAD's energies favour large dipoles more than r²SCAN's do, so it probably exaggerates differences between layers. The slab's free faces can set its gap. The melt's height is fixed by an assumed volume for each oxide, which the added thickness mostly repeats.", "note": "This is one small glass. Its step scatters from glass to glass by 0.6 to 1.2 V, depending on the layer, so only the mean of many is a prediction. A state's shares are as the DFT code divides it among the atoms, and another division would give other shares.", "zero_of_the_shifts": "The blank only adds HfO₂ to HfO₂, which should shift nothing, yet its vacuum step lies 0.26 ± 0.05 V from that of the stack with no layer, for an unknown cause. So the zero of these shifts is unsure by about that much, and those from the blank were mostly more negative than the measured ones. This layer's mean shift is negative from the blank and positive from the stack with no layer, so the calculation doesn't show which way it moves a threshold.", "threshold_shift_of_all_cells_V": {"mean": -0.256, "standard_error": 0.078, "cells": 124, "mean_from_the_stack_with_no_layer": 0.012}, "left_out_of_the_mean_because": "the gap was under 0.2 eV", "r2SCAN": {"vacuum_step_hafnia_less_silica_eV": -0.725, "slab_gap_eV": 0.02, "highest_filled_state_shares": {"O": 0.62, "Si": 0.35, "Hf": 0.01, "Lu": 0.02, "Sc": 0.0}, "lowest_empty_state_shares": {"O": 0.71, "Si": 0.23, "Hf": 0.02, "Lu": 0.04, "Sc": 0.0}, "threshold_shift_V": -0.159, "largest_force_left_eV_per_angstrom": 0.044, "dopants": {"Lu": {"effective_coordination_number": 5.1, "oxygen_bond_angstrom": 2.178, "share_of_its_oxygens_on_Si": 0.46, "share_of_its_oxygens_on_Hf": 0.54}, "Sc": {"effective_coordination_number": 4.71, "oxygen_bond_angstrom": 2.094, "share_of_its_oxygens_on_Si": 0.5, "share_of_its_oxygens_on_Hf": 0.4}}, "Si_O_Si_bridges": 42, "oxygens_on_one_Si": 11, "O_O_bonds": 0}, "structure_from_the_learned_potentials": {"cell_angstrom": [10.5, 10.5, 29.0], "elements": "O Si O O O O Si O O O Si O O Si O O Si Si Si O O Si O O O Si Si O Si O O O Si O O Si Si O O Si O Si O Si O O O O Si Si O O Si O O Si O O Si O O O O O O O Si O O O Si O O O Hf O O O O O Hf O O Hf O O Hf O O O Hf O O O Hf O O O Hf O Hf O O O O O O O O O O O Hf O O Hf Hf Hf O O Hf O O Hf Hf Hf Hf Hf Hf Hf O O O Hf Hf Hf O O O O O O Hf O Lu O O O O O Sc O Lu O O Sc Lu O Lu O Lu Lu O O", "tags": "01001000101100110111010010110011010010011000100000010010000101110110111111221222111211221221211221211122211212222211212222212122211111112111121211111111111111111111", "positions_angstrom": [[7.891, 5.193, 6.344], [9.12, 1.791, 10.819], [6.822, 0.282, 8.073], [1.609, 0.13, 8.024], [2.134, 1.438, 10.184], [0.536, 1.276, 5.902], [8.693, 3.921, 7.008], [8.406, 7.182, 8.045], [3.444, 9.205, 12.041], [0.491, 7.145, 7.937], [8.807, 4.802, 10.082], [7.81, 1.94, 9.855], [2.058, 3.404, 5.394], [9.74, 7.282, 8.984], [9.798, 6.108, 10.084], [7.149, 8.917, 9.833], [4.563, 2.6, 8.282], [0.104, 8.698, 15.201], [3.643, 4.995, 11.723], [7.318, 5.32, 10.504], [5.439, 8.671, 7.777], [8.568, 9.078, 10.609], [3.94, 5.146, 5.255], [1.858, 6.798, 5.664], [2.272, 0.801, 14.324], [4.308, 0.776, 5.954], [6.558, 5.657, 11.915], [3.375, 6.057, 16.161], [6.03, 9.64, 8.927], [7.02, 7.79, 5.871], [5.908, 9.789, 12.522], [2.853, 3.544, 11.81], [7.302, 1.797, 8.34], [9.796, 8.75, 9.595], [4.41, 7.724, 5.509], [0.564, 7.515, 6.341], [5.924, 8.277, 13.297], [9.622, 7.086, 5.713], [4.414, 2.258, 5.205], [3.281, 2.228, 10.98], [8.825, 0.056, 11.156], [1.221, 1.483, 8.826], [6.127, 2.892, 8.38], [3.434, 6.524, 5.991], [7.722, 5.472, 13.04], [3.928, 3.719, 7.328], [5.436, 10.142, 5.596], [4.317, 1.161, 7.545], [8.194, 6.815, 6.465], [3.628, 3.622, 5.739], [8.135, 2.38, 7.056], [3.375, 9.383, 16.222], [0.884, 2.815, 6.323], [3.536, 6.479, 7.601], [10.268, 1.565, 9.576], [1.424, 10.497, 6.402], [8.848, 4.271, 8.569], [2.868, 0.084, 5.666], [5.616, 8.594, 6.16], [9.414, 3.647, 11.033], [0.703, 9.109, 6.084], [5.911, 7.149, 12.125], [3.514, 5.619, 10.175], [4.91, 10.146, 9.96], [10.112, 3.799, 6.235], [4.136, 2.833, 9.775], [3.271, 6.895, 9.189], [1.507, 2.741, 7.839], [7.773, 0.998, 15.166], [8.617, 8.029, 11.803], [4.578, 10.186, 11.558], [9.573, 7.572, 15.774], [5.068, 0.564, 18.199], [0.837, 5.377, 17.578], [10.023, 0.663, 22.266], [8.275, 10.047, 21.979], [9.951, 0.899, 20.096], [6.523, 9.725, 23.79], [8.274, 7.324, 21.786], [8.271, 2.074, 21.779], [1.443, 1.844, 15.678], [8.124, 0.916, 18.012], [4.934, 3.459, 18.018], [4.772, 8.578, 23.368], [1.424, 10.26, 18.89], [0.417, 9.947, 16.163], [1.272, 8.58, 23.371], [1.272, 4.801, 21.981], [6.351, 8.419, 19.771], [4.772, 10.048, 21.976], [8.272, 3.325, 23.365], [8.179, 3.502, 17.968], [8.273, 4.799, 21.979], [9.917, 6.202, 20.145], [6.557, 4.67, 18.462], [3.024, 2.032, 23.735], [3.027, 7.284, 23.744], [9.875, 9.207, 13.842], [6.522, 5.912, 22.27], [2.36, 3.623, 19.081], [8.166, 7.217, 19.651], [3.182, 1.12, 20.061], [4.77, 4.8, 21.98], [6.519, 7.284, 23.738], [6.522, 2.033, 23.733], [2.951, 6.047, 20.117], [10.197, 2.419, 14.896], [4.769, 7.325, 21.784], [3.831, 8.394, 18.483], [4.77, 2.074, 21.779], [10.019, 2.031, 23.738], [1.272, 10.049, 21.978], [3.022, 0.663, 22.264], [1.269, 7.327, 21.789], [1.46, 7.923, 14.692], [8.465, 2.293, 19.631], [8.274, 8.577, 23.37], [1.044, 5.117, 19.501], [3.021, 9.726, 23.791], [1.269, 2.076, 21.781], [4.771, 3.325, 23.365], [10.024, 9.724, 23.794], [10.02, 7.282, 23.747], [3.182, 10.304, 17.983], [10.022, 5.915, 22.273], [1.277, 1.896, 19.348], [1.271, 3.327, 23.367], [6.524, 0.662, 22.263], [3.021, 5.915, 22.272], [4.542, 7.744, 16.506], [8.642, 8.854, 18.716], [10.324, 3.438, 19.77], [6.62, 0.824, 20.149], [8.708, 2.249, 16.304], [4.69, 7.108, 19.676], [5.003, 2.051, 19.591], [6.522, 4.473, 23.793], [6.5, 5.93, 20.156], [8.288, 4.055, 15.484], [7.315, 8.36, 14.093], [2.583, 1.652, 17.398], [10.022, 4.472, 23.795], [6.756, 9.867, 18.421], [3.02, 4.473, 23.795], [9.167, 3.819, 13.494], [8.002, 6.121, 17.985], [2.241, 3.699, 15.541], [5.239, 4.702, 11.984], [10.29, 5.544, 14.189], [6.636, 3.328, 19.972], [3.152, 4.28, 17.217], [4.194, 1.239, 11.872], [10.039, 10.232, 18.06], [6.206, 8.743, 16.929], [0.015, 1.844, 17.487], [8.914, 7.225, 13.562], [8.211, 10.477, 13.42], [2.965, 5.906, 12.823], [9.466, 5.577, 16.499], [4.736, 8.097, 14.394], [2.88, 9.365, 14.055], [1.942, 5.735, 14.579], [5.176, 6.175, 17.953], [8.897, 1.894, 12.479]]}, "structure_after_r2SCAN": {"cell_angstrom": [10.5, 10.5, 29.0], "elements": "O Si O O O O Si O O O Si O O Si O O Si Si Si O O Si O O O Si Si O Si O O O Si O O Si Si O O Si O Si O Si O O O O Si Si O O Si O O Si O O Si O O O O O O O Si O O O Si O O O Hf O O O O O Hf O O Hf O O Hf O O O Hf O O O Hf O O O Hf O Hf O O O O O O O O O O O Hf O O Hf Hf Hf O O Hf O O Hf Hf Hf Hf Hf Hf Hf O O O Hf Hf Hf O O O O O O Hf O Lu O O O O O Sc O Lu O O Sc Lu O Lu O Lu Lu O O", "tags": "01001000101100110111010010110011010010011000100000010010000101110110111111221222111211221221211221211122211212222211212222212122211111112111121211111111111111111111", "positions_angstrom": [[7.891, 5.193, 6.344], [9.118, 1.781, 10.806], [6.822, 0.282, 8.073], [1.609, 0.13, 8.024], [2.13, 1.44, 10.187], [0.536, 1.276, 5.902], [8.693, 3.921, 7.008], [8.406, 7.182, 8.045], [3.369, 9.267, 11.976], [0.491, 7.145, 7.937], [8.787, 4.827, 10.068], [7.802, 1.948, 9.856], [2.058, 3.404, 5.394], [9.74, 7.282, 8.984], [9.822, 6.102, 10.069], [7.136, 8.898, 9.826], [4.563, 2.6, 8.282], [0.046, 8.764, 15.169], [3.607, 5.014, 11.75], [7.296, 5.382, 10.45], [5.439, 8.671, 7.777], [8.561, 9.068, 10.592], [3.94, 5.146, 5.255], [1.858, 6.798, 5.664], [2.199, 0.911, 14.256], [4.308, 0.776, 5.954], [6.528, 5.72, 11.857], [3.338, 6.161, 16.102], [6.03, 9.64, 8.927], [7.02, 7.79, 5.871], [5.855, 9.822, 12.493], [2.828, 3.572, 11.794], [7.302, 1.797, 8.34], [9.793, 8.759, 9.573], [4.41, 7.724, 5.509], [0.564, 7.515, 6.341], [5.877, 8.307, 13.25], [9.622, 7.086, 5.713], [4.414, 2.258, 5.205], [3.267, 2.253, 10.967], [8.792, 0.049, 11.132], [1.221, 1.483, 8.826], [6.127, 2.892, 8.38], [3.434, 6.524, 5.991], [7.657, 5.517, 13.003], [3.928, 3.719, 7.328], [5.436, 10.142, 5.596], [4.317, 1.161, 7.545], [8.194, 6.815, 6.465], [3.628, 3.622, 5.739], [8.135, 2.38, 7.056], [3.368, 9.508, 16.141], [0.884, 2.815, 6.323], [3.536, 6.479, 7.601], [10.267, 1.58, 9.574], [1.424, 10.497, 6.402], [8.848, 4.271, 8.569], [2.868, 0.084, 5.666], [5.616, 8.594, 6.16], [9.362, 3.683, 11.043], [0.703, 9.109, 6.084], [5.862, 7.203, 12.049], [3.432, 5.65, 10.179], [4.893, 10.154, 9.935], [10.112, 3.799, 6.235], [4.106, 2.871, 9.759], [3.17, 6.812, 9.132], [1.507, 2.741, 7.839], [7.773, 1.084, 15.109], [8.62, 7.996, 11.761], [4.541, 10.223, 11.524], [9.535, 7.626, 15.739], [5.045, 0.675, 18.14], [0.798, 5.517, 17.528], [10.0, 0.787, 22.199], [8.253, 10.171, 21.912], [9.932, 1.016, 20.029], [6.501, 9.849, 23.724], [8.252, 7.447, 21.72], [8.248, 2.198, 21.713], [1.42, 1.976, 15.655], [8.105, 1.039, 17.954], [4.923, 3.564, 17.967], [4.75, 8.701, 23.301], [1.418, 10.385, 18.838], [0.374, 10.015, 16.119], [1.249, 8.703, 23.305], [1.249, 4.924, 21.915], [6.313, 8.534, 19.693], [4.75, 10.172, 21.909], [8.249, 3.448, 23.299], [8.192, 3.641, 17.905], [8.251, 4.922, 21.912], [9.89, 6.321, 20.075], [6.532, 4.788, 18.409], [3.001, 2.156, 23.668], [3.005, 7.407, 23.677], [9.816, 9.253, 13.806], [6.5, 6.036, 22.203], [2.331, 3.743, 19.007], [8.137, 7.333, 19.595], [3.166, 1.238, 19.997], [4.748, 4.924, 21.913], [6.497, 7.408, 23.672], [6.499, 2.156, 23.666], [2.927, 6.158, 20.046], [10.162, 2.546, 14.864], [4.746, 7.448, 21.717], [3.783, 8.494, 18.413], [4.748, 2.198, 21.712], [9.996, 2.155, 23.671], [1.249, 10.173, 21.912], [3.0, 0.787, 22.197], [1.247, 7.45, 21.722], [1.408, 8.0, 14.657], [8.448, 2.42, 19.587], [8.251, 8.7, 23.303], [1.023, 5.25, 19.449], [2.999, 9.849, 23.725], [1.246, 2.2, 21.715], [4.748, 3.448, 23.298], [10.002, 9.847, 23.728], [9.997, 7.405, 23.681], [3.175, 10.409, 17.917], [9.999, 6.038, 22.206], [1.27, 2.014, 19.314], [1.248, 3.451, 23.301], [6.502, 0.785, 22.197], [2.999, 6.039, 22.205], [4.507, 7.839, 16.458], [8.606, 8.969, 18.658], [10.293, 3.554, 19.714], [6.601, 0.94, 20.082], [8.685, 2.335, 16.282], [4.659, 7.22, 19.614], [4.985, 2.16, 19.533], [6.499, 4.597, 23.726], [6.471, 6.048, 20.087], [8.228, 4.125, 15.426], [7.27, 8.383, 14.033], [2.578, 1.758, 17.328], [9.999, 4.596, 23.728], [6.729, 9.98, 18.364], [2.998, 4.597, 23.728], [9.105, 3.857, 13.432], [7.953, 6.244, 17.92], [2.195, 3.817, 15.514], [5.207, 4.754, 11.924], [10.223, 5.59, 14.146], [6.622, 3.445, 19.906], [3.17, 4.389, 17.181], [4.2, 1.28, 11.852], [10.027, 10.334, 18.039], [6.172, 8.839, 16.867], [0.006, 1.948, 17.414], [8.879, 7.246, 13.546], [8.154, 10.507, 13.381], [2.92, 5.955, 12.806], [9.416, 5.636, 16.497], [4.678, 8.144, 14.328], [2.822, 9.463, 14.026], [1.876, 5.817, 14.575], [5.132, 6.274, 17.886], [8.937, 1.887, 12.466]]}, "run_times": ["melt and quench of 2 cells with the learned potential PET-MAD, 64 runs (164 atoms): 2,024 to 5,140 s each on 4 vCPUs (AMD EPYC, Intel Xeon).", "r²SCAN relaxation, 128 runs (164 atoms): 130 to 1,020 s each on 16 vCPUs (AMD EPYC, Intel Xeon).", "HSE06 single point, 4 runs (164 atoms): 425 to 596 s each on 16 vCPUs (AMD EPYC)."]}